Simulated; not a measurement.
{"formula": "CsSbPo2", "space_group": "P2_1/c", "property": "point defect", "of": {"defect": "K on Cs's site"}, "method": {"name": "r²SCAN+rVV10 supercell at one k-point, searched from several starting structures in PBEsol, corrected for its size, and set against HSE06's band edges", "program": "VASP 6.6.1, with our DFT code for the band edges and the permittivity, and pydefect 0.10.1 for the correction", "known_error": "This sort of defect wasn't checked systematically, but donors' levels deeper than 0.1 eV were 0.4 eV from measured ones on average, and anion vacancies' 0.6 eV; formation energies were 0.5 eV off for Schottky and Frenkel pairs, nearly all in halides, and a like calculation of neutral oxygen vacancies was 0.8 eV off."}, "notes": ["Charges from +4 to −2 were calculated, in a supercell of 48 atoms whose images lie 11.1 Å apart. There, at one mean-value k-point, away from Γ, VASP relaxed 23 defect structures with PBEsol, and then, with r²SCAN+rVV10, the best at each charge that the defect held. A relaxation stops, often at its first step in the second functional, once it is predicted to gain under 4 meV more in the first or 8 meV in the second, and that gain is counted. One that runs out of steps may have up to 50 meV left. The size correction (after Kumagai and Oba) uses a static permittivity of 10 to 34 by axis.", "An electron that might trap itself beside it wasn't sought. This K has no valence electron left to give once the defect's charge is 0, so at +2 the further holes are on the host's atoms. Only the nearest neighbours are listed, so longer bonds may be left out.", "The remaining notes are on the crystal's structure and ground state.", "Rough estimates, from structures that learned potentials relaxed, put some other structures of this formula higher, and DFT didn't calculate them.", "Nearly all the compounds of Po from which the hull is built are copies of like elements' compounds, so a missing competing phase is likelier than usual.", "The ground state's band edges weren't searched for again with spin–orbit coupling, so its gap with that may be too wide. The ground state's two gaps alone don't show whether spin–orbit coupling has inverted the bands.", "Without spin–orbit coupling, the gap in r²SCAN+rVV10 of a compound of Pb, Bi or Po can be far wider than the real one, as it is in PbTe and Bi₂Te₃.", "With spin–orbit coupling a gap in r²SCAN+rVV10 is usually too narrow, unless the bands are inverted, so it needn't be nearer the real one than the gap without."], "caution": "Some of these results are doubtful; see the notes after them.", "values": {"stable_charges": null, "transition_levels": null, "formation_energy_with_fermi_level_at_valence_band_top_eV": null, "formation_energy_with_fermi_level_in_mid_gap_eV": null}, "structure": {"cell": {"a": 7.769, "b": 11.117, "c": 8.245, "beta": 103.47}, "sites": [["Cs", "4e", 0.1905, 0.0479, 0.2784], ["Sb", "4e", 0.4099, 0.6716, 0.3715], ["Po", "4e", 0.1449, 0.7564, 0.5354], ["Po", "4e", 0.3229, 0.0782, 0.7883]], "relaxed_in": "r²SCAN+rVV10", "starting_structure": "a guess, made by putting other elements into another crystal's structure, with its cell estimated from like compounds, by learned potentials and a fit to DFT's volumes"}, "ground_state": {"method": "r²SCAN+rVV10", "program": "our DFT code", "energy_above_hull_meV_per_atom": 20, "magnetic_order": "none"}, "notes_on_the_results": {"notes": ["The band edges are HSE06's, by our DFT code, 0.7 eV apart. Aligned by the mean electrostatic potential, HSE06's valence-band top lies 0.17 eV below r²SCAN+rVV10's, and its conduction-band bottom 0.10 eV above r²SCAN+rVV10's, whose gap is 0.48 eV with the supercell's settings. These values leave out spin–orbit coupling, which narrows the ground state's gap by 0.19 eV. Unless it is said below, a deep level stays put while those edges move, so its depth changes by that edge's shift.", "The defect's levels aren't settled, since at a charge of +4 and +3 the whole cell rearranged. Started from the same rearrangement, the perfect supercell gains nothing that matters in PBEsol, so the rearrangement is the defect's own, and reaches too far for this cell.", "The study goes on without counting those runs of the defect, so none of the numbers below is settled. That leaves no calculated state at a charge of +4 and +3, though one there may be stable. It may lie far lower, so any formation energy below may be far too high, and any charge beyond those that were calculated is a guess. As the Fermi level rises through the gap, the defect's charge goes from +2 to 0. (+2/0) lies 0.19 eV above the valence-band top and 0.56 eV below the conduction-band bottom. It takes more than one electron at once, and there the charge +1 lies at most 0.19 eV higher (which is what a free hole adds to the charge of 0), so the size of any negative U isn't known.", "At a charge of 0, it has 9 Po at 3.68 to 4.39 Å, 5 Sb at 3.86 to 5.00 Å and 1 Cs at 4.89 Å, where Cs had 5 Sb at 3.85 to 4.85 Å, 9 Po at 3.91 to 4.41 Å and 1 Cs at 4.96 Å. At a charge of +2, it has 8 Po at 3.49 to 4.24 Å, 4 Sb at 3.65 to 4.76 Å and 1 Cs at 4.81 Å, where Cs had 5 Sb at 3.85 to 4.85 Å, 9 Po at 3.91 to 4.41 Å and 1 Cs at 4.96 Å (of which 1 Sb is now 5.28 Å away and 1 Po is now 4.48 Å away), and lies 0.6 Å off the site, and one Po atom has moved 1.6 Å towards the defect's site, and two Po have formed a bond of 3.12 Å.", "Formation energy, not settled: 0.24 eV with the Fermi level in mid-gap (−0.14 eV at the valence-band top and 0.24 eV at the conduction-band bottom), under the conditions of growth that favour the defect most, with chemical potentials, counted from the elements at 0 K, of −1.79 eV for K and −1.96 eV for Cs, in equilibrium with solid Cs₂Po₃ (structure by analogy) and solid K₂Po₃ (structure by analogy). Where the energy is below zero, the defect would form until it had moved the Fermi level. These energies put the crystal 20 meV per atom above its competing phases of other formulas, which is within the functional's error, so it is taken as level with them, which narrows the chemical potentials' range or fixes them.", "At a charge of +4, +3 and +2 at least one starting structure didn't settle, or rearranged the whole cell, and is left out. That near the valence-band top, and at so high a charge, (+2/0) may not lie in the gap at all, given the error of the correction for the cell's size.", "These further numbers aren't settled. States at a charge of +4 and +3 aren't counted, since the whole cell rearranged. If they are counted, then by r²SCAN+rVV10's own states, at +4, +3, +2, +1, 0, −1 and −2, the uncounted state at a charge of +4 misses being stable by 0.22 eV, and the uncounted state at a charge of +3 misses being stable by 0.16 eV."]}, "run_times": {"this_property": ["Our DFT code, r²SCAN single point (16 atoms, 12 k-points): 47 s on 4 vCPUs (Intel Xeon).", "Our DFT code, r²SCAN single point (16 atoms, 60 k-points): 35 s on 16 vCPUs (Intel Xeon).", "Our DFT code, r²SCAN single point with band energies, 3 runs (16 atoms, 45 k-points): from 19 s (bands at 4 k-points) to 62 s (bands at 100 k-points) on 16 vCPUs (Intel Xeon), summing to 2.1 min.", "Our DFT code, HSE06 single point with band energies (16 atoms, 20 k-points, bands at 5 k-points): 4.0 min on 32 vCPUs (AMD EPYC).", "Our DFT code, r²SCAN DFPT Γ-point phonons, permittivity and Born charges with their ground state (16 atoms, 60 k-points): 2.4 h on 16 vCPUs (Intel Xeon).", "pydefect, finite-size charge corrections, 25 runs: 2 to 4 s each on 4 vCPUs (AMD EPYC), summing to 71 s.", "Its runs, timed or not, include those on the perfect crystal, and any on an element, but not those behind its hull of competing phases."]}}